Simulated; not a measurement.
{"formula": "Sr3Cu4Zn4", "space_group": "Immm", "property": "optical response and colour of a metal", "method": {"name": "r²SCAN", "program": "dft", "known_error": "In our tests on 21 metals, its reflectance near 633 nm missed the measured one by 4 percentage points in the median, but by 19 to 28 in copper, TiN and AuAl₂, and in an earlier test by 38 in VN."}, "notes": ["The spectrum is that of independent particles, without local fields or spin–orbit coupling. The free electrons' damping isn't calculated, but taken as 0.1 eV. The transitions between bands are smeared by 0.1 eV, and their lifetimes, which would smooth peaks and dips, are left out.", "A reflectance is a flat surface's at normal incidence, and the colour is that of its mirror reflection in daylight. They and ε are means over polarisations. The film is free-standing and has that mean ε, and the sunlight is AM1.5G. The sphere is far smaller than the wavelength, and a value for a range is a mean over photon energy.", "r²SCAN puts the filled d bands of Cu too high, so any transitions from them begin too low, in a true metal by some tenths of an eV.", "The lowest plasmon is taken as the first energy at which ε₁ rises through zero with an ε₂ under 2, or under 5 if that zero is sharp. The strongest peak of energy loss can lie far higher. Over 8 eV ε₁ often grazes zero, so the plasmon can be many eV wide, and another zero could have counted. Its energy hasn't been tested against measurement."], "structure": {"cell": {"a": 4.349, "b": 4.33, "c": 24.922}, "sites": [["Sr", "2a", 0, 0, 0], ["Sr", "4j", 0.5, 0, 0.3503], ["Cu", "4i", 0, 0, 0.4505], ["Cu", "4j", 0.5, 0, 0.2008], ["Zn", "4i", 0, 0, 0.2494], ["Zn", "4j", 0.5, 0, 0.1005]], "relaxed_in": "r²SCAN", "starting_structure": "a calculated one from the Alexandria database"}, "values": {"unscreened_plasma_energy_of_free_electrons_eV": 4.85, "least_unscreened_plasma_energy_over_polarisations_eV": 4.58, "polarisation_of_plasmon_and_onset": "along b", "lowest_plasmon_eV": 10.82, "interband_onset_eV": null, "reflectance_percent": {"450 nm": 65, "550 nm": 69, "633 nm": 72, "650 nm": 73}, "permittivity_at_633_nm": {"ε1": -13, "ε2": 10}, "interband_ε2": {"0.5 eV": 85, "0.75 eV": 38, "1 eV": 31, "1.25 eV": 27, "1.5 eV": 19, "2 eV": 9.8, "3 eV": 4.9, "5 eV": 2.8}, "plasmonic_quality_−ε1/ε2_at_633_nm": 1.3, "colour_CIELAB": {"L*": 87, "a*": -1, "b*": 4, "C*": 4}, "sunlight_absorbed_by_an_opaque_piece_percent": 27, "daylight_through_a_10_nm_film_percent": 38, "width_of_hyperbolic_range_eV": 0.0, "absorption_of_a_small_sphere_in_water_um2_per_um3": {"400 to 700 nm": 29, "700 to 1350 nm": 4.1}, "mean_interband_ε2_from_800_to_2500_nm": 35}, "ground_state": {"method": "r²SCAN", "program": "dft", "energy_above_hull_meV_per_atom": 44, "magnetic_order": "none"}, "notes_on_the_results": {"notes": ["The free electrons' plasma energy is 4.85 eV (4.6 along a, 5.2 along b and 4.7 along c). The plasmon is given for light polarised along b, where the crystal conducts best. With the transitions between bands, the lowest plasmon lies at 10.82 eV, where that polarisation's ε₁ rises through zero and ε₂, with the free electrons' part, is 0.82.", "For light polarised along b, the ε₂ of the transitions between bands is already over 1 at 0.3 eV, the lowest energy that is looked at, so no onset is given. A clear window, in which it stays under 1 just above the plasmon, is looked for only where the plasmon lies under 5 eV.", "At 633 nm, by axis, ε is −6.8 + 9.3i along a, −16 + 11i along b and −17 + 11i along c. Depending on the polarisation, it reflects 60% along a, 78% along b and 78% along c, a contrast of 18 points.", "Between 0.5 and 5 eV, a small sphere of it in water absorbs with its most prominent peak at 4.38 eV, where its cross-section for each volume is 142 μm² per μm³ and ε is −3.2 + 2.7i for the polarisation that absorbs most. The sphere's plasmon needs ε₁ near −3.5 and a small ε₂."]}, "run_times": {"this_property": ["r²SCAN single point with independent-particle optics (11 atoms, 240 k-points, 162 bands, k·p interpolation between the k-points): 2.5 min on 4 vCPUs (AMD EPYC)."]}}